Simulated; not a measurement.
{"formula": "Rb3Na(BO3)2", "space_group": "P-3m1", "property": "magnetic ground state among collinear orders", "method": {"name": "r²SCAN", "program": "dft", "known_error": "On insulators without a U in our tests, it told rightly whether a magnet has a net moment or is an antiferromagnet in 124 of 135, missed measured ordered moments by 0.4 μB on average, and gave an order to 9 of 22 that really have none. Its competing phases and elements may have used any of our builds. Put on one zero, their energies agreed within 0.13 meV per atom in nine of ten, but about one magnetic run in fifty ended in another state."}, "notes": ["The moments are spins alone, and a site's is that within a sphere whose radius is about 0.4 of its atom's shortest bond."], "caution": "Some of these results are doubtful; see the notes after them.", "structure": {"cell": {"a": 5.871, "c": 6.963}, "sites": [["Rb", "1a", 0, 0, 0], ["Rb", "2d", "1/3", "2/3", 0.288], ["Na", "1b", 0, 0, 0.5], ["B", "2d", "1/3", "2/3", 0.7156], ["O", "6i", 0.1995, 0.8005, 0.712]], "relaxed_in": "r²SCAN", "starting_structure": "a calculated one from the Alexandria database"}, "values": {"magnetic_order": "antiferromagnetic", "kind_of_order_is_decided_in_this_method": true, "net_moment_μB_per_formula_unit": 0.0, "site_moments_μB": {"O": [0.22, -0.22]}, "list_of_orders": [{"order": "the ground state's order (spins opposed in 2/3 of the O–O pairs at 3.51 Å, 1/3 at 3.58 Å and 1/3 at 4.49 Å)", "energy_meV_per_magnetic_atom": -0.6}, {"order": "spins opposed in 2/3 of the O–O pairs at 3.51 Å, 1/3 at 3.58 Å and 2/3 at 4.49 Å", "energy_meV_per_magnetic_atom": -0.6}, {"order": "spins opposed in 2/3 of the O–O pairs at 3.51 Å, 2/3 at 3.58 Å and 1/3 at 4.49 Å", "energy_meV_per_magnetic_atom": -0.5}, {"order": "spins opposed in none of the O–O pairs at 3.51 Å, none at 3.58 Å and all at 4.49 Å", "energy_meV_per_magnetic_atom": 0.0}, {"order": "parallel spins", "energy_meV_per_magnetic_atom": 0}]}, "ground_state": {"method": "r²SCAN", "program": "dft", "energy_above_hull_meV_per_atom": 74}, "notes_on_the_results": {"notes": ["By their coarse meshes of k-points, the list's energies can be several meV off.", "Spins are parallel out to 2.36 Å, and opposed in 2/3 of the O–O pairs at 3.51 Å and in 1/3 at 3.58 Å.", "This is the lowest state found from 14 collinear starts. The list's distances and energies, per O, are from rougher runs with fewer k-points, on the structure relaxed from parallel spins. With the full k-points, and relaxed only where that promised a gain, this state lies 0.6 meV per O below parallel spins. Relaxing this order promised next to no gain, so its structure is the one to which the parallel start relaxed. The list leaves out further states, from +0.1 up.", "Where a spin is spread over several atoms, as here, the gap in r²SCAN was typically about half of HSE06's in our tests."]}}